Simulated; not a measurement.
{"formula": "NiSn(SO4)2", "space_group": "C2/m", "property": "surface energy and band edges", "of": {"face": "(0 0 1)", "termination": "half a plane of Sn, with O at 0.74 Å beneath it as cut"}, "method": {"name": "r²SCAN+U (U = 2.4 eV on Ni) on a slab, with HSE06 for the band edges that are marked so", "program": "dft", "known_error": "Magnets with a gap are untested, and on ten faces of other crystals ionisation energies were on average 0.8 eV too low in r²SCAN and 0.4 eV off in HSE06, and up to 1.7 and 1.1 too low. No slab in those tests had a U."}, "notes": ["The slab was started in the crystal's magnetic order, and no other was tried at the face.", "The band edges are the crystal's own, and leave out the face's states in the gap.", "The moments are sizes, for each element's outermost atoms, however deep those lie. Each is within a sphere whose radius is about 0.4 of its atom's shortest bond, so a change in that bond at the face changes the value by that alone.", "The cut leaves half of one plane on each side, and a face that ends in a whole plane can have very different values.", "The cut breaks 14.3 Sn–O (2.55 to 2.56 Å) bonds per nm², for the two new faces together.", "With a U, the d or f electrons at a face may have several states, and no other was sought.", "The slab is bare and stoichiometric. A learned potential (PET-OMat) chose its cut and starting positions, from which r²SCAN+U relaxed it, with its middle held. A reconstruction may have been missed.", "The values leave out spin–orbit coupling.", "The remaining notes are on the crystal's structure and ground state.", "In our tests on oxides of divalent Mn or Ni, the gap in r²SCAN with a U was mostly too narrow, by up to 1.8 eV.", "r²SCAN+U can choose the wrong magnetic order, or give one to a crystal that really has none."], "values": {"surface_energy_J_per_m2": 0.2, "ionisation_energy_eV": 6.52, "electron_affinity_eV": 2.6, "ionisation_energy_hse06_eV": 7.05, "electron_affinity_hse06_eV": 2.05, "gap_at_face_eV": 3.76, "empty_surface_states_below_conduction_bottom_eV": 0.17, "tensile_surface_stress_averaged_over_directions_N_per_m": 0.1, "outer_atoms_move_out_from_slab_middle_A": {"Sn": -0.44}, "moment_within_spheres_of_topmost_atoms_μB": {"Ni": 1.73}, "their_moment_within_spheres_in_the_crystal_μB": {"Ni": 1.74}}, "structure": {"cell": {"a": 8.059, "b": 5.218, "c": 7.318, "beta": 93.63}, "sites": [["Ni", "2a", 0, 0, 0], ["Sn", "2c", 0, 0, 0.5], ["S", "4i", 0.3684, 0, 0.2169], ["O", "4i", 0.246, 0, 0.0626], ["O", "4i", 0.2982, 0, 0.3986], ["O", "8j", 0.0235, 0.2671, 0.7923]], "relaxed_in": "r²SCAN+U (U = 2.4 eV on Ni)", "starting_structure": "a calculated one from the Alexandria database", "slab": {"atoms": 72, "thickness_A": 21.9, "surface_cell": {"a": 4.8, "b": 8.8, "gamma": 95.7}}}, "ground_state": {"method": "r²SCAN+U", "program": "dft", "energy_above_hull_meV_per_atom": 47, "magnetic_order": "antiferromagnetic"}, "run_times": {"this_property": ["The learned potential PET-OMat, first guess at the structure, which DFT may not use (24 atoms): 12 s on 4 vCPUs (AMD EPYC).", "The learned potential PET-OMat, screening and relaxations of candidate slabs, 4 runs: from 1.7 min (at most 96 atoms, 1 face) to 14 min (at most 96 atoms, 12 faces) on 16 vCPUs, summing to 28 min.", "r²SCAN+U relaxation in a fixed cell, 7 runs (spin-polarised, cell with vacuum): from 81 s (48 atoms, 8 k-points, 6 steps) to 13 min (120 atoms, 6 k-points, 11 steps) on 16 vCPUs (Intel Xeon), summing to 27 min.", "r²SCAN+U single point, 12 runs (spin-polarised): from 11 s (24 atoms, 45 k-points) to 4.0 min (120 atoms, 6 k-points, cell with vacuum) on 16 vCPUs, summing to 16 min.", "r²SCAN+U single point with band energies, 4 runs (spin-polarised): from 13 s (24 atoms, 30 k-points, bands at 1 k-point) to 7.2 min (120 atoms, 6 k-points, bands at 17 k-points, cell with vacuum) on 16 vCPUs (Intel Xeon), summing to 18 min.", "r²SCAN+U single point with band energies (24 atoms, 18 k-points, bands at 1 k-point, spin-polarised): 17 s on 4 vCPUs (Intel Xeon).", "HSE06 single point with band energies (24 atoms, 18 k-points, bands at 6 k-points, spin-polarised): 36 s on 16 vCPUs (Intel Xeon).", "HSE06 single point, 2 runs (spin-polarised, cell with vacuum): 2.9 min (48 atoms, 6 k-points) and 6.7 min (72 atoms, 4 k-points) on 16 vCPUs (Intel Xeon).", "Together these used 27 vCPU-hours.", "These runs were for 4 cuts of its faces together."]}}